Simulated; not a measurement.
{"series": "Hf(MeCp)* + H* → Hf* + MeCpH* (MeCpH is 1-methylcyclopentadiene, C6H8) (MeCp is methylcyclopentadienyl, C6H7), on the clean faces of conductors", "what_changes": "the face", "about": "These values are gathered from the members' own records, and the series may have further members that aren't given here. A pair of members is compared in the methods that have both. The methods disagree on it if two put it in opposite orders, each by more than any stated margin, and it's otherwise too close to tell if one is within that margin. Signs are counted likewise. A percentage is null where the mean size is within the margin. Agreement between methods doesn't show that they're right.", "quantities": [{"quantity": "the reaction's energy, in eV", "methods_and_checks": ["Plane-wave PAW DFT. rev-vdW-DF2 made the structures and vibrations, from starts that learned potentials proposed, and r²SCAN+rVV10, optB88-vdW and RPBE are single points on those structures. optB88-vdW is close kin to rev-vdW-DF2, so their agreement shows little, and RPBE has no dispersion, so it binds large fragments too weakly. A star marks what is adsorbed. Each fragment is alone in its cell on a clean face, where a film that grows is crowded and rough. Energies are electronic, with no zero-point energy unless they say so. Against 9 binding energies of H, O and small molecules on Ru, Rh and Ir, derived from measurements, the mean absolute error was 0.33 eV (29% of the mean size) in rev-vdW-DF2, 0.49 (43%) in r²SCAN+rVV10, 0.33 (29%) in optB88-vdW and 0.29 (25%) in RPBE. In rev-vdW-DF2, all of them were too strong. RPBE's error is mostly that of NH₃ and two alkanes, which it binds too weakly or not at all. In rev-vdW-DF2, 7 differences between them of over 0.2 eV (0.61 on average) were 25% off, and 100% had the right sign. So rev-vdW-DF2 missed our pass mark (0.2 eV and 25%, with differences under 50% off and 85% right in sign). Trends between faces are barely tested. No measured case had a halogen, a precursor or a large ligand, or was on Mo or a compound. In all 26 whole reactions that were checked against tabulated enthalpies (of metal halides, carbonyls and RuO₄), all four methods put the way from the gaseous precursor to the film too far uphill, by a mean 1.6 to 1.9 eV a molecule (47% to 57% of the mean size). Their spread doesn't show this error, and how it's shared among the steps is unknown."], "members": [{"member": "HfN(100)", "rev-vdW-DF2": 1.79, "r²SCAN+rVV10": 1.83, "optB88-vdW": 1.71, "RPBE": 2.47}, {"member": "HfSi(210)", "rev-vdW-DF2": 2.09, "r²SCAN+rVV10": 2.41, "optB88-vdW": 2.11, "RPBE": 2.41}]}, {"quantity": "the barrier, as the rise from the reactants to the highest of them, the top and the products, in eV"}]}